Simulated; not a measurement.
{"material": "YZn₁₂ on H-terminated diamond(111)", "family": "contacts to diamond", "design": {"semiconductor": "diamond", "face": "(111)", "contact": "YZn12", "termination": "H"}, "name": "YZn₁₂ on H-terminated diamond(111)", "semiconductor": "diamond", "semiconductor_face": "(111)", "contact": "YZn12", "contact_structure": "relaxed from COD 1527707", "contact_space_group": "I4/mmm", "spin": "none, so any magnetic order is left out", "terminating_element": "H", "segregated_element": null, "method": "Periodic cells of alternating semiconductor and contact, each with two interfaces and its own orientation of the contact, which takes the strain. The learned potential PET-MAD chose each cell's endings and arrangement. Our DFT code then relaxed all but the semiconductor's middle in r²SCAN (PAW, 480 eV). A barrier joins r²SCAN's Fermi level to the bulk's HSE06 band edges through the electrostatic potential in that middle, with spin–orbit coupling in the valence edge. It and the interface energy are means of the cell's two interfaces. The interface energy is against the bulk semiconductor and the strained contact, whose strain energy is the learned potential's, at the chemical potentials given, which are in the middle of any range that is left free, and against the pure element for any added atoms. That with no reservoir has each cell at the potentials that favour it least, of those that the two crystals allow. A relaxation has settled once its forces are under 0.12 eV/Å and the next step promises under 0.03 eV, or once they are under 0.35 eV/Å and two steps have gained under 0.03 eV.", "check_against_measurements": {"summary": "This method failed its comparison with measurements on such contacts. Against published hole barriers of 38 contacts on bare or terminated diamond, it was 0.62 eV off (root mean square), and 0.31 eV too high on average. The difference between two contacts or terminations was 0.66 eV off, which ties with the 0.67 eV of predicting none. Compounds and interface energies are unchecked. That comparison came before terminated faces were made to keep their order, and a rerun of most of those cases was no better. The calculated gap is 5.30 eV, against a measured 5.47 (as quoted by Baumann and Nemanich, Journal of Applied Physics 83, 2072, 1998). So these values are this method's, and aren't known to be a real contact's.", "properties": {}}, "notes": ["the interface energy includes the added atoms' binding, against their own gas or crystal, so it can be negative", "every interface is clean and at 0 K; the search lets the outer 3 to 4 Å of each crystal mix, which for a reactive metal can take up most or all of the contact, as that may be only 11 Å thick", "the search is short and can miss the lowest arrangement, and the barriers have no image lowering or band bending", "the k-mesh is shifted to leave out the zone's centre, so states at a band's very edge aren't sampled; a negative barrier means that the Fermi level lies in the band, and its size is rough", "VASP supplied the band edges' small steps from the k-mesh to the true extrema, and the spin–orbit shift", "each face has one terminating atom for each of its outer atoms, and the search favoured arrangements that keep that layer on it under the contact"], "caution": "Some of these results are doubtful; see the notes after them.", "electron_barrier_eV": 4.74, "hole_barrier_eV": 0.56, "hse06_band_gap_eV": 5.3, "interface_energy_J_per_m2": -0.03, "interface_energy_with_no_reservoir_J_per_m2": 0.14, "values_are": "means over the cells", "cells_without_a_result": 0, "barrier_standard_error_eV": 0.1, "barrier_standard_error_is": "from the 0.14 eV by which such a contact's cells usually scatter", "chemical_potentials_against_the_elements_eV": {"C": 0.0, "Y": -1.42, "Zn": -0.12}, "cells": [{"contact_face": "(101)", "contact_strains_percent": [-0.2, -0.7], "area_angstrom2": 43.9, "formula": "C176H16Y3Zn44", "electron_barrier_eV": 4.72, "hole_barrier_eV": 0.58, "interface_energy_J_per_m2": -0.0, "k_mesh": [4, 4, 1], "largest_force_eV_per_angstrom": 0.256, "relaxation_settled": true, "thickest_mixed_layer_angstrom": 0.0, "contact_atoms": 47, "contact_atoms_over_3.6_angstrom_from_the_semiconductors": 45, "structure_from_the_learned_potential": {"lattice_angstrom": [[-1.259, 6.541, 0.0], [-6.294, -2.18, 0.0], [1.22, 3.586, 42.725]], "species": ["Zn", "Zn", "Y", "Zn", "Zn", "Zn", "Zn", "Zn", "Zn", "Zn", "Zn", "Zn", "Zn", "H", "H", "H", "H", "H", "H", "H", "H", "C", "C", "C", "C", "C", "C", "C", "C", "C", "C", "C", "C", "C", "C", "C", "C", "C", "C", "C", "C", "C", "C", "C", "C", "C", "C", "C", "C", "C", "C", "C", "C", "C", "C", "C", "C", "C", "C", "C", "C", "C", "C", "C", "C", "C", "C", "C", "C", "C", "C", "C", "C", "C", "C", "C", "C", "C", "C", "C", "C", "C", "C", "C", "C", "C", "C", "C", "C", "C", "C", "C", "C", "C", "C", "C", "C", "C", "C", "C", "C", "C", "C", "C", "C", "C", "C", "C", "C", "C", "C", "C", "C", "C", "C", "C", "C", "C", "C", "C", "C", "C", "C", "C", "C", "C", "C", "C", "C", "C", "C", "C", "C", "C", "C", "C", "C", "C", "C", "C", "C", "C", "C", "C", "C", "C", "C", "C", "C", "C", "C", "C", "C", "C", "C", "C", "C", "C", "C", "C", "C", "C", "C", "C", "C", "C", "C", "C", "C", "C", "C", "C", "C", "C", "C", "C", "C", "C", "C", "C", "C", "C", "C", "C", "C", "C", "C", "C", "C", "C", "C", "C", "C", "C", "C", "C", "C", "H", "H", "H", "H", "H", "H", "H", "H", "Zn", "Zn", "Zn", "Zn", "Zn", "Zn", "Zn", "Zn", "Zn", "Zn", "Y", "Zn", "Zn", "Zn", "Zn", "Zn", "Zn", "Zn", "Zn", "Zn", "Zn", "Zn", "Zn", "Zn", "Zn", "Y", "Zn", "Zn", "Zn", "Zn", "Zn", "Zn", "Zn", "Zn"], "cartesian_positions_angstrom": [[-4.864, -1.464, -17.097], [-3.916, 3.805, -17.092], [-1.208, 2.322, -17.019], [-4.426, 1.239, -16.896], [-1.796, 5.533, -16.898], [-2.502, 0.094, -15.222], [-6.26, 2.307, -15.081], [-3.712, 2.308, -14.649], [0.021, 0.153, -14.652], [-5.031, 0.109, -14.631], [-2.484, 4.452, -14.635], [-5.006, 4.48, -14.624], [-1.235, 2.288, -14.051], [-7.555, 4.366, -11.6], [-6.302, 2.188, -11.602], [-5.037, 4.358, -11.601], [-3.769, 2.184, -11.597], [-1.247, 2.186, -11.604], [-2.512, 0.005, -11.607], [-2.522, 4.361, -11.599], [-5.036, 0.001, -11.598], [-1.258, 6.54, -10.498], [-5.036, 4.362, -10.5], [-6.296, 2.183, -10.501], [-3.778, 2.182, -10.496], [-2.516, 0.001, -10.505], [-2.52, 4.361, -10.497], [-5.035, 0.002, -10.497], [-1.259, 2.184, -10.494], [-1.258, 0.727, -10.017], [-1.26, 5.088, -10.014], [-5.036, -1.453, -10.013], [-5.037, 2.909, -10.014], [-3.777, 5.089, -10.013], [-6.293, 0.73, -10.016], [-3.775, 0.727, -10.014], [-2.52, 2.908, -10.015], [-5.034, -1.453, -8.466], [-1.258, 0.729, -8.47], [-5.034, 2.91, -8.47], [-3.78, 5.091, -8.468], [-1.26, 5.088, -8.47], [-6.298, 0.728, -8.468], [-3.776, 0.727, -8.471], [-2.518, 2.907, -8.468], [-6.294, -0.725, -7.955], [-3.776, 3.637, -7.959], [-3.777, -0.724, -7.952], [-6.295, 3.632, -7.956], [-2.52, 5.816, -7.958], [-1.262, 3.636, -7.952], [-5.035, 1.455, -7.958], [-2.518, 1.453, -7.958], [-3.778, 3.635, -6.42], [-6.292, 3.637, -6.418], [-3.776, -0.723, -6.415], [-2.513, 1.454, -6.419], [-1.257, 3.633, -6.415], [-2.516, 5.816, -6.419], [-6.296, -0.73, -6.417], [-5.04, 1.452, -6.418], [-2.516, 0.001, -5.902], [-2.517, 4.361, -5.904], [0.002, -0.002, -5.903], [-6.295, 2.185, -5.905], [-3.776, 2.178, -5.909], [-1.257, 2.181, -5.901], [-5.038, -0.002, -5.904], [-5.035, 4.365, -5.903], [-2.514, 0.001, -4.362], [-3.776, 2.181, -4.364], [-2.517, 4.362, -4.361], [-6.293, 2.178, -4.365], [-5.038, 0.0, -4.361], [-0.0, 0.0, -4.364], [-5.036, 4.361, -4.361], [-1.256, 2.177, -4.362], [-5.037, -1.454, -3.848], [-6.296, 0.727, -3.847], [-3.777, 5.089, -3.85], [-3.775, 0.726, -3.851], [-5.037, 2.907, -3.85], [-1.255, 5.088, -3.85], [-1.256, 0.726, -3.848], [-2.514, 2.905, -3.852], [-5.036, -1.454, -2.313], [-6.294, 0.727, -2.313], [-3.777, 5.088, -2.313], [-3.777, 0.727, -2.313], [-5.036, 2.907, -2.313], [-1.259, 5.088, -2.313], [-1.259, 0.727, -2.313], [-2.518, 2.907, -2.313], [-3.777, -0.727, -1.799], [-5.036, 1.454, -1.799], [-2.518, 5.814, -1.799], [-2.518, 1.454, -1.799], [-3.777, 3.634, -1.799], [-6.294, 3.634, -1.799], [-6.294, -0.727, -1.799], [-1.259, 3.634, -1.799], [-3.777, -0.727, -0.257], [-5.036, 1.454, -0.257], [-2.518, 5.814, -0.257], [-2.518, 1.454, -0.257], [-3.777, 3.634, -0.257], [-6.294, 3.634, -0.257], [-6.294, -0.727, -0.257], [-1.259, 3.634, -0.257], [-2.518, 0.0, 0.257], [-3.777, 2.18, 0.257], [-6.294, -2.18, 0.257], [-1.259, 2.18, 0.257], [-2.518, 4.361, 0.257], [-5.036, 4.361, 0.257], [-5.036, 0.0, 0.257], [-6.294, 2.18, 0.257], [-2.518, 0.0, 1.799], [-3.777, 2.18, 1.799], [-6.294, -2.18, 1.799], [-1.259, 2.18, 1.799], [-2.518, 4.361, 1.799], [-5.036, 4.361, 1.799], [-5.036, 0.0, 1.799], [-6.294, 2.18, 1.799], [-1.259, 0.727, 2.313], [-2.518, 2.907, 2.313], [-5.036, -1.454, 2.313], [-6.294, 0.727, 2.313], [-1.259, 5.088, 2.313], [-3.777, 5.088, 2.313], [-3.777, 0.727, 2.313], [-5.036, 2.907, 2.313], [-1.256, 0.726, 3.851], [-2.521, 2.902, 3.849], [-5.036, -1.455, 3.849], [-6.293, 0.728, 3.849], [-1.262, 5.086, 3.85], [-3.78, 5.084, 3.851], [-3.777, 0.726, 3.848], [-5.04, 2.904, 3.851], [-6.299, 3.633, 4.362], [-5.034, 1.451, 4.368], [-3.779, -0.727, 4.363], [-3.779, 3.629, 4.364], [-1.262, 3.631, 4.361], [-6.292, -0.725, 4.363], [-2.518, 1.45, 4.362], [-2.521, 5.813, 4.361], [-3.781, 3.632, 5.906], [-5.036, 1.451, 5.908], [-6.298, 3.633, 5.903], [-1.259, 3.635, 5.905], [-3.78, -0.726, 5.906], [-6.297, -0.728, 5.903], [-2.514, 1.454, 5.901], [-2.519, 5.811, 5.902], [-6.292, 2.18, 6.419], [-3.775, 2.175, 6.416], [-5.039, 4.361, 6.42], [-2.519, 0.0, 6.417], [-5.04, -0.002, 6.418], [-1.261, 6.542, 6.416], [-2.521, 4.358, 6.419], [-1.258, 2.18, 6.417], [-6.292, 2.181, 7.958], [-5.037, 4.358, 7.958], [-3.775, 2.179, 7.955], [-7.554, 4.358, 7.956], [-2.515, -0.0, 7.958], [-5.042, -0.001, 7.955], [-1.26, 2.179, 7.954], [-2.519, 4.358, 7.956], [-5.032, 2.906, 8.471], [-1.257, 0.727, 8.471], [-6.298, 0.727, 8.471], [-2.517, 2.906, 8.468], [-3.78, 0.723, 8.464], [-3.778, 5.086, 8.468], [-1.261, 5.083, 8.47], [-5.036, -1.455, 8.468], [-5.037, 2.904, 10.016], [-6.298, 0.724, 10.017], [-1.259, 0.724, 10.016], [-5.034, -1.455, 10.014], [-3.777, 0.723, 10.013], [-2.515, 2.906, 10.012], [-3.777, 5.085, 10.013], [-1.258, 5.086, 10.015], [-2.52, 1.452, 10.49], [-5.036, 1.448, 10.5], [-6.295, 3.634, 10.497], [-1.261, 3.635, 10.505], [-3.775, 3.63, 10.498], [-2.518, 5.81, 10.498], [-6.293, -0.731, 10.5], [-3.777, -0.729, 10.501], [-6.284, 3.633, 11.598], [-1.266, 3.645, 11.608], [-3.779, 3.636, 11.599], [-5.038, 1.438, 11.601], [-2.523, 1.447, 11.602], [-6.289, -0.727, 11.602], [-2.521, 5.811, 11.6], [-3.779, -0.729, 11.603], [-2.548, 1.484, 14.038], [-6.325, 3.665, 14.605], [-2.554, 5.867, 14.613], [-5.043, 1.491, 14.613], [-3.801, 3.629, 14.633], [-6.36, -0.708, 14.635], [-3.816, -0.71, 15.105], [-1.277, 3.687, 15.186], [-3.22, 4.786, 16.88], [-5.64, 0.373, 16.88], [-2.552, 1.468, 17.002], [-5.192, 3.07, 17.073], [-7.399, 4.344, 17.073], [-1.094, 3.994, 18.134], [-3.903, -0.873, 18.445], [-5.044, 1.448, 19.147], [-2.583, 5.841, 19.147], [-3.53, 3.515, 19.145], [-6.585, -0.537, 19.145], [-6.26, 3.767, 19.727], [-2.738, 1.147, 20.152], [-4.889, -0.04, 21.35], [-3.948, 5.234, 21.355], [-4.419, 2.596, 21.353], [-0.642, 0.416, 21.354], [-1.27, 3.69, 21.356], [-6.097, 4.049, 22.554], [-2.573, 1.428, 22.978], [-3.789, 3.745, 23.559], [-6.255, -0.645, 23.559], [-2.251, 5.73, 23.565], [-5.306, 1.68, 23.564], [-3.673, -0.477, 24.249], [-1.446, 3.382, 24.579]]}, "structure_relaxed_in_r2scan": {"lattice_angstrom": [[-1.259, 6.541, 0.0], [-6.294, -2.18, 0.0], [1.267, 3.66, 42.93]], "species": ["Zn", "Zn", "Y", "Zn", "Zn", "Zn", "Zn", "Zn", "Zn", "Zn", "Zn", "Zn", "Zn", "H", "H", "H", "H", "H", "H", "H", "H", "C", "C", "C", "C", "C", "C", "C", "C", "C", "C", "C", "C", "C", "C", "C", "C", "C", "C", "C", "C", "C", "C", "C", "C", "C", "C", "C", "C", "C", "C", "C", "C", "C", "C", "C", "C", "C", "C", "C", "C", "C", "C", "C", "C", "C", "C", "C", "C", "C", "C", "C", "C", "C", "C", "C", "C", "C", "C", "C", "C", "C", "C", "C", "C", "C", "C", "C", "C", "C", "C", "C", "C", "C", "C", "C", "C", "C", "C", "C", "C", "C", "C", "C", "C", "C", "C", "C", "C", "C", "C", "C", "C", "C", "C", "C", "C", "C", "C", "C", "C", "C", "C", "C", "C", "C", "C", "C", "C", "C", "C", "C", "C", "C", "C", "C", "C", "C", "C", "C", "C", "C", "C", "C", "C", "C", "C", "C", "C", "C", "C", "C", "C", "C", "C", "C", "C", "C", "C", "C", "C", "C", "C", "C", "C", "C", "C", "C", "C", "C", "C", "C", "C", "C", "C", "C", "C", "C", "C", "C", "C", "C", "C", "C", "C", "C", "C", "C", "C", "C", "C", "C", "C", "C", "C", "C", "C", "H", "H", "H", "H", "H", "H", "H", "H", "Zn", "Zn", "Zn", "Zn", "Zn", "Zn", "Zn", "Zn", "Zn", "Zn", "Y", "Zn", "Zn", "Zn", "Zn", "Zn", "Zn", "Zn", "Zn", "Zn", "Zn", "Zn", "Zn", "Zn", "Zn", "Y", "Zn", "Zn", "Zn", "Zn", "Zn", "Zn", "Zn", "Zn"], "cartesian_positions_angstrom": [[-4.896, -1.445, -17.113], [-3.888, 3.787, -17.113], [-1.226, 2.294, -17.064], [-4.427, 1.209, -16.93], [-1.824, 5.52, -16.93], [-2.503, 0.083, -15.248], [-6.238, 2.334, -15.146], [-3.699, 2.312, -14.695], [0.026, 0.162, -14.696], [-5.03, 0.113, -14.653], [-2.472, 4.45, -14.653], [-4.998, 4.483, -14.523], [-1.22, 2.305, -14.097], [-7.554, 4.36, -11.613], [-6.298, 2.182, -11.615], [-5.042, 4.364, -11.614], [-3.784, 2.179, -11.612], [-1.259, 2.182, -11.617], [-2.521, -0.0, -11.615], [-2.522, 4.362, -11.611], [-5.038, -0.001, -11.612], [-1.264, 6.542, -10.51], [-5.038, 4.362, -10.51], [-6.298, 2.182, -10.512], [-3.782, 2.18, -10.51], [-2.522, 0.0, -10.512], [-2.521, 4.361, -10.508], [-5.037, 0.002, -10.509], [-1.263, 2.182, -10.501], [-1.264, 0.726, -10.028], [-1.263, 5.089, -10.028], [-5.04, -1.452, -10.029], [-5.039, 2.908, -10.029], [-3.78, 5.088, -10.027], [-6.296, 0.729, -10.029], [-3.779, 0.728, -10.027], [-2.524, 2.908, -10.027], [-5.036, -1.452, -8.478], [-1.264, 0.73, -8.477], [-5.04, 2.909, -8.481], [-3.78, 5.087, -8.478], [-1.266, 5.09, -8.479], [-6.3, 0.725, -8.477], [-3.782, 0.728, -8.478], [-2.518, 2.908, -8.477], [-6.297, -0.728, -7.964], [-3.78, 3.633, -7.968], [-3.777, -0.725, -7.964], [-6.299, 3.634, -7.963], [-2.525, 5.817, -7.966], [-1.261, 3.637, -7.962], [-5.041, 1.456, -7.965], [-2.523, 1.455, -7.964], [-3.776, 3.636, -6.425], [-6.297, 3.634, -6.42], [-3.777, -0.729, -6.422], [-2.52, 1.454, -6.422], [-1.261, 3.632, -6.421], [-2.519, 5.817, -6.423], [-6.295, -0.726, -6.422], [-5.038, 1.456, -6.422], [-2.52, 0.001, -5.91], [-2.518, 4.363, -5.911], [-0.002, 0.001, -5.91], [-6.297, 2.18, -5.91], [-3.778, 2.182, -5.911], [-1.26, 2.178, -5.909], [-5.035, 0.002, -5.913], [-5.036, 4.359, -5.91], [-2.518, -0.001, -4.368], [-3.778, 2.182, -4.368], [-2.519, 4.36, -4.369], [-6.294, 2.18, -4.367], [-5.036, -0.0, -4.369], [-0.002, 0.001, -4.369], [-5.036, 4.36, -4.368], [-1.259, 2.18, -4.368], [-5.036, -1.455, -3.852], [-6.296, 0.725, -3.853], [-3.776, 5.088, -3.854], [-3.776, 0.728, -3.854], [-5.036, 2.907, -3.852], [-1.26, 5.088, -3.854], [-1.26, 0.727, -3.854], [-2.517, 2.906, -3.855], [-5.036, -1.454, -2.313], [-6.294, 0.727, -2.313], [-3.777, 5.088, -2.313], [-3.777, 0.727, -2.313], [-5.036, 2.907, -2.313], [-1.259, 5.088, -2.313], [-1.259, 0.727, -2.313], [-2.518, 2.907, -2.313], [-3.777, -0.727, -1.799], [-5.036, 1.454, -1.799], [-2.518, 5.814, -1.799], [-2.518, 1.454, -1.799], [-3.777, 3.634, -1.799], [-6.294, 3.634, -1.799], [-6.294, -0.727, -1.799], [-1.259, 3.634, -1.799], [-3.777, -0.727, -0.257], [-5.036, 1.454, -0.257], [-2.518, 5.814, -0.257], [-2.518, 1.454, -0.257], [-3.777, 3.634, -0.257], [-6.294, 3.634, -0.257], [-6.294, -0.727, -0.257], [-1.259, 3.634, -0.257], [-2.518, 0.0, 0.257], [-3.777, 2.18, 0.257], [-6.294, -2.18, 0.257], [-1.259, 2.18, 0.257], [-2.518, 4.361, 0.257], [-5.036, 4.361, 0.257], [-5.036, 0.0, 0.257], [-6.294, 2.18, 0.257], [-2.518, 0.0, 1.799], [-3.777, 2.18, 1.799], [-6.294, -2.18, 1.799], [-1.259, 2.18, 1.799], [-2.518, 4.361, 1.799], [-5.036, 4.361, 1.799], [-5.036, 0.0, 1.799], [-6.294, 2.18, 1.799], [-1.259, 0.727, 2.313], [-2.518, 2.907, 2.313], [-5.036, -1.454, 2.313], [-6.294, 0.727, 2.313], [-1.259, 5.088, 2.313], [-3.777, 5.088, 2.313], [-3.777, 0.727, 2.313], [-5.036, 2.907, 2.313], [-1.258, 0.726, 3.854], [-2.518, 2.904, 3.852], [-5.035, -1.455, 3.854], [-6.293, 0.727, 3.854], [-1.26, 5.086, 3.853], [-3.774, 5.087, 3.855], [-3.776, 0.724, 3.852], [-5.036, 2.907, 3.852], [-6.296, 3.632, 4.366], [-5.033, 1.454, 4.37], [-3.775, -0.729, 4.369], [-3.776, 3.632, 4.368], [-1.26, 3.633, 4.368], [-6.293, -0.727, 4.369], [-2.518, 1.451, 4.368], [-2.516, 5.814, 4.367], [-3.776, 3.636, 5.91], [-5.035, 1.453, 5.912], [-6.295, 3.634, 5.908], [-1.257, 3.636, 5.912], [-3.776, -0.727, 5.911], [-6.293, -0.726, 5.912], [-2.517, 1.455, 5.909], [-2.516, 5.814, 5.909], [-6.291, 2.182, 6.424], [-3.776, 2.181, 6.421], [-5.036, 4.36, 6.424], [-2.516, 0.002, 6.422], [-5.034, 0.001, 6.423], [-1.258, 6.543, 6.422], [-2.517, 4.361, 6.423], [-1.258, 2.18, 6.422], [-6.29, 2.183, 7.966], [-5.032, 4.364, 7.965], [-3.776, 2.18, 7.964], [-7.554, 4.359, 7.964], [-2.514, 0.002, 7.965], [-5.033, -0.002, 7.964], [-1.256, 2.184, 7.964], [-2.516, 4.359, 7.964], [-5.032, 2.912, 8.476], [-1.256, 0.731, 8.476], [-6.29, 0.728, 8.476], [-2.517, 2.906, 8.477], [-3.774, 0.727, 8.476], [-3.773, 5.09, 8.477], [-1.258, 5.085, 8.478], [-5.035, -1.455, 8.477], [-5.033, 2.908, 10.025], [-6.294, 0.726, 10.025], [-1.256, 0.724, 10.027], [-5.031, -1.451, 10.027], [-3.775, 0.727, 10.028], [-2.515, 2.91, 10.028], [-3.776, 5.087, 10.026], [-1.255, 5.09, 10.026], [-2.514, 1.455, 10.5], [-5.035, 1.454, 10.508], [-6.291, 3.636, 10.508], [-1.256, 3.636, 10.513], [-3.775, 3.634, 10.51], [-2.516, 5.812, 10.51], [-6.292, -0.728, 10.508], [-3.773, -0.725, 10.517], [-6.287, 3.638, 11.612], [-1.254, 3.635, 11.616], [-3.779, 3.634, 11.612], [-5.034, 1.457, 11.612], [-2.515, 1.454, 11.617], [-6.287, -0.729, 11.611], [-2.518, 5.81, 11.613], [-3.773, -0.725, 11.62], [-2.563, 1.44, 14.049], [-6.338, 3.623, 14.46], [-2.57, 5.837, 14.611], [-5.047, 1.453, 14.61], [-3.81, 3.583, 14.651], [-6.378, -0.748, 14.65], [-3.841, -0.772, 15.108], [-1.28, 3.664, 15.197], [-3.215, 4.763, 16.882], [-5.656, 0.357, 16.882], [-2.56, 1.449, 17.011], [-5.183, 3.01, 17.065], [-7.449, 4.318, 17.065], [-1.114, 3.954, 18.157], [-3.923, -0.912, 18.344], [-5.021, 1.415, 19.184], [-2.617, 5.842, 19.184], [-3.542, 3.486, 19.189], [-6.599, -0.563, 19.189], [-6.27, 3.743, 19.741], [-2.738, 1.14, 20.278], [-4.879, -0.026, 21.438], [-3.936, 5.245, 21.438], [-4.407, 2.609, 21.441], [-0.631, 0.43, 21.441], [-1.26, 3.701, 21.441], [-6.075, 4.083, 22.601], [-2.543, 1.478, 23.139], [-3.791, 3.804, 23.697], [-6.199, -0.62, 23.697], [-2.217, 5.785, 23.693], [-5.27, 1.734, 23.693], [-3.635, -0.413, 24.524], [-1.405, 3.45, 24.724]]}}, {"contact_face": "(100)", "contact_strains_percent": [-0.2, -2.0], "area_angstrom2": 43.9, "formula": "C176H16Y3Zn44", "electron_barrier_eV": 4.75, "hole_barrier_eV": 0.54, "interface_energy_J_per_m2": -0.06, "k_mesh": [6, 4, 1], "largest_force_eV_per_angstrom": 0.22, "relaxation_settled": true, "thickest_mixed_layer_angstrom": 0.0, "contact_atoms": 47, "contact_atoms_over_3.6_angstrom_from_the_semiconductors": 46, "structure_from_the_learned_potential": {"lattice_angstrom": [[5.035, 0.0, 0.0], [0.0, 8.722, 0.0], [-0.694, 2.609, 42.959]], "species": ["Y", "Zn", "Zn", "Zn", "Zn", "Zn", "Zn", "Zn", "Zn", "Zn", "Zn", "Zn", "Zn", "H", "H", "H", "H", "H", "H", "H", "H", "C", "C", "C", "C", "C", "C", "C", "C", "C", "C", "C", "C", "C", "C", "C", "C", "C", "C", "C", "C", "C", "C", "C", "C", "C", "C", "C", "C", "C", "C", "C", "C", "C", "C", "C", "C", "C", "C", "C", "C", "C", "C", "C", "C", "C", "C", "C", "C", "C", "C", "C", "C", "C", "C", "C", "C", "C", "C", "C", "C", "C", "C", "C", "C", "C", "C", "C", "C", "C", "C", "C", "C", "C", "C", "C", "C", "C", "C", "C", "C", "C", "C", "C", "C", "C", "C", "C", "C", "C", "C", "C", "C", "C", "C", "C", "C", "C", "C", "C", "C", "C", "C", "C", "C", "C", "C", "C", "C", "C", "C", "C", "C", "C", "C", "C", "C", "C", "C", "C", "C", "C", "C", "C", "C", "C", "C", "C", "C", "C", "C", "C", "C", "C", "C", "C", "C", "C", "C", "C", "C", "C", "C", "C", "C", "C", "C", "C", "C", "C", "C", "C", "C", "C", "C", "C", "C", "C", "C", "C", "C", "C", "C", "C", "C", "C", "C", "C", "C", "C", "C", "C", "C", "C", "C", "C", "C", "H", "H", "H", "H", "H", "H", "H", "H", "Zn", "Zn", "Zn", "Zn", "Zn", "Zn", "Zn", "Zn", "Zn", "Zn", "Zn", "Zn", "Y", "Zn", "Zn", "Zn", "Zn", "Zn", "Zn", "Zn", "Zn", "Zn", "Zn", "Zn", "Zn", "Y", "Zn", "Zn", "Zn", "Zn", "Zn", "Zn", "Zn", "Zn"], "cartesian_positions_angstrom": [[0.658, 7.649, -17.268], [0.653, 4.563, -17.176], [0.65, 2.012, -17.173], [3.17, 5.79, -17.143], [3.172, 0.782, -17.14], [3.165, 7.647, -15.123], [4.441, 5.474, -14.88], [1.89, 5.474, -14.878], [1.888, 1.096, -14.875], [4.439, 1.095, -14.866], [0.647, 3.285, -14.843], [3.165, 3.285, -14.579], [0.647, 7.644, -14.278], [-0.004, 0.003, -11.599], [2.515, 8.724, -11.597], [1.265, 6.54, -11.607], [1.258, 2.184, -11.597], [5.035, 4.367, -11.604], [2.516, 4.361, -11.603], [3.772, 2.182, -11.597], [3.777, 6.539, -11.607], [2.517, 0.001, -10.496], [5.03, 0.003, -10.496], [1.259, 6.541, -10.505], [1.256, 2.183, -10.497], [3.771, 2.181, -10.496], [5.032, 4.362, -10.503], [2.514, 4.363, -10.502], [3.774, 6.543, -10.506], [3.772, 0.73, -10.012], [2.517, 7.269, -10.018], [1.258, 0.726, -10.014], [5.034, 7.267, -10.019], [3.773, 5.09, -10.018], [1.255, 5.088, -10.015], [2.515, 2.911, -10.014], [5.03, 2.909, -10.015], [3.77, 0.728, -8.467], [1.253, 0.727, -8.468], [2.514, 7.267, -8.473], [5.031, 7.268, -8.473], [3.77, 5.09, -8.473], [1.254, 5.09, -8.47], [5.029, 2.913, -8.47], [2.512, 2.912, -8.467], [1.255, 7.993, -7.961], [5.03, 1.458, -7.958], [2.511, 1.457, -7.956], [2.512, 5.814, -7.956], [3.772, 7.994, -7.959], [1.253, 3.639, -7.955], [3.771, 3.639, -7.952], [5.029, 5.814, -7.958], [1.26, 7.995, -6.42], [5.034, 1.455, -6.416], [2.521, 1.453, -6.414], [1.255, 3.636, -6.412], [3.776, 7.997, -6.418], [2.518, 5.815, -6.415], [5.036, 5.813, -6.416], [3.772, 3.634, -6.412], [5.035, -0.0, -5.908], [1.26, 2.179, -5.904], [3.778, 6.544, -5.91], [2.515, 4.363, -5.901], [-0.006, 4.361, -5.902], [1.258, 6.542, -5.905], [3.777, 2.182, -5.901], [2.517, -0.002, -5.906], [5.035, 0.003, -4.367], [1.256, 2.179, -4.365], [-0.001, 4.36, -4.362], [3.774, 6.543, -4.37], [1.256, 6.544, -4.365], [2.516, -0.001, -4.367], [3.773, 2.177, -4.363], [2.515, 4.362, -4.361], [3.774, 5.09, -3.854], [1.257, 5.091, -3.853], [-0.004, 7.27, -3.854], [3.774, 0.724, -3.852], [2.516, 7.268, -3.851], [1.259, 0.727, -3.853], [-0.003, 2.905, -3.852], [2.514, 2.906, -3.854], [3.777, 5.088, -2.313], [1.259, 5.088, -2.313], [0.0, 7.268, -2.313], [3.777, 0.727, -2.313], [2.518, 7.268, -2.313], [1.259, 0.727, -2.313], [0.0, 2.907, -2.313], [2.518, 2.907, -2.313], [0.0, 5.814, -1.799], [2.518, 5.814, -1.799], [1.259, 7.995, -1.799], [0.0, 1.454, -1.799], [3.777, 7.995, -1.799], [2.518, 1.454, -1.799], [1.259, 3.634, -1.799], [3.777, 3.634, -1.799], [0.0, 5.814, -0.257], [2.518, 5.814, -0.257], [1.259, 7.995, -0.257], [0.0, 1.454, -0.257], [3.777, 7.995, -0.257], [2.518, 1.454, -0.257], [1.259, 3.634, -0.257], [3.777, 3.634, -0.257], [1.259, 6.541, 0.257], [3.777, 6.541, 0.257], [2.518, 8.722, 0.257], [1.259, 2.18, 0.257], [0.0, 0.0, 0.257], [3.777, 2.18, 0.257], [2.518, 4.361, 0.257], [0.0, 4.361, 0.257], [1.259, 6.541, 1.799], [3.777, 6.541, 1.799], [2.518, 8.722, 1.799], [1.259, 2.18, 1.799], [0.0, 0.0, 1.799], [3.777, 2.18, 1.799], [2.518, 4.361, 1.799], [0.0, 4.361, 1.799], [2.518, 7.268, 2.313], [0.0, 7.268, 2.313], [3.777, 0.727, 2.313], [2.518, 2.907, 2.313], [1.259, 0.727, 2.313], [0.0, 2.907, 2.313], [3.777, 5.088, 2.313], [1.259, 5.088, 2.313], [2.516, 7.266, 3.852], [0.0, 7.265, 3.854], [3.779, 0.723, 3.856], [2.517, 2.909, 3.853], [1.261, 0.728, 3.854], [-0.002, 2.906, 3.854], [3.777, 5.086, 3.852], [1.255, 5.083, 3.854], [3.775, 3.634, 4.369], [3.776, 7.99, 4.366], [1.258, 7.994, 4.367], [1.258, 3.63, 4.372], [5.036, 1.453, 4.369], [-0.002, 5.812, 4.372], [2.521, 1.455, 4.367], [2.516, 5.811, 4.367], [3.778, 3.633, 5.908], [3.777, 7.994, 5.907], [1.26, 7.992, 5.906], [1.257, 3.632, 5.912], [5.036, 5.814, 5.911], [2.518, 1.453, 5.908], [-0.001, 1.452, 5.908], [2.516, 5.812, 5.907], [1.26, 6.54, 6.422], [-0.0, 4.361, 6.423], [2.518, 4.358, 6.421], [2.516, -0.001, 6.418], [0.003, -0.002, 6.42], [3.775, 6.54, 6.42], [1.257, 2.178, 6.421], [3.777, 2.18, 6.424], [1.26, 6.54, 7.964], [0.0, 4.358, 7.963], [2.519, 8.716, 7.96], [2.519, 4.358, 7.964], [3.776, 6.539, 7.962], [-0.0, -0.004, 7.963], [1.262, 2.174, 7.962], [3.78, 2.178, 7.966], [1.259, 5.086, 8.479], [-0.001, 7.264, 8.48], [5.041, 2.904, 8.479], [2.519, 7.265, 8.482], [2.52, 2.903, 8.478], [3.776, 0.723, 8.479], [3.778, 5.086, 8.478], [1.261, 0.721, 8.48], [1.261, 5.087, 10.025], [0.001, 7.268, 10.026], [2.52, 2.906, 10.023], [2.517, 7.265, 10.027], [0.002, 2.908, 10.026], [3.775, 0.723, 10.026], [3.78, 5.088, 10.023], [1.262, 0.726, 10.027], [5.035, 1.452, 10.5], [2.52, 5.812, 10.506], [3.777, 3.635, 10.504], [5.038, 5.813, 10.511], [1.263, 3.633, 10.508], [1.26, 7.995, 10.51], [3.775, 7.992, 10.512], [2.52, 1.454, 10.509], [5.043, 5.816, 11.612], [1.264, 3.631, 11.609], [3.778, 3.634, 11.605], [1.257, 7.994, 11.611], [2.518, 5.814, 11.61], [3.782, 7.992, 11.612], [0.0, 1.45, 11.612], [2.519, 1.455, 11.61], [4.999, 1.536, 14.06], [2.479, 5.9, 14.364], [4.995, 5.9, 14.634], [3.752, 3.71, 14.67], [1.204, 3.711, 14.675], [3.753, 8.088, 14.681], [1.205, 8.086, 14.682], [2.48, 1.539, 14.951], [2.48, 3.401, 16.948], [2.48, 8.391, 16.95], [4.992, 4.624, 16.98], [4.999, 7.172, 16.984], [5.001, 1.537, 17.059], [2.478, 5.897, 18.192], [2.482, 1.537, 18.926], [3.737, 8.071, 19.165], [1.226, 8.07, 19.166], [3.736, 3.726, 19.165], [1.225, 3.727, 19.165], [4.999, 5.898, 19.484], [5.0, 1.536, 20.12], [2.477, 2.817, 21.381], [2.48, 0.258, 21.382], [4.997, 4.007, 21.382], [4.999, 7.786, 21.383], [2.482, 5.899, 21.383], [4.995, 1.537, 22.642], [5.0, 5.897, 23.278], [1.224, 3.729, 23.602], [3.736, 3.727, 23.602], [1.224, 8.067, 23.602], [3.736, 8.069, 23.602], [2.478, 1.536, 23.826], [2.486, 5.896, 24.568]]}, "structure_relaxed_in_r2scan": {"lattice_angstrom": [[5.035, 0.0, 0.0], [0.0, 8.722, 0.0], [-0.69, 2.611, 42.951]], "species": ["Y", "Zn", "Zn", "Zn", "Zn", "Zn", "Zn", "Zn", "Zn", "Zn", "Zn", "Zn", "Zn", "H", "H", "H", "H", "H", "H", "H", "H", "C", "C", "C", "C", "C", "C", "C", "C", "C", "C", "C", "C", "C", "C", "C", "C", "C", "C", "C", "C", "C", "C", "C", "C", "C", "C", "C", "C", "C", "C", "C", "C", "C", "C", "C", "C", "C", "C", "C", "C", "C", "C", "C", "C", "C", "C", "C", "C", "C", "C", "C", "C", "C", "C", "C", "C", "C", "C", "C", "C", "C", "C", "C", "C", "C", "C", "C", "C", "C", "C", "C", "C", "C", "C", "C", "C", "C", "C", "C", "C", "C", "C", "C", "C", "C", "C", "C", "C", "C", "C", "C", "C", "C", "C", "C", "C", "C", "C", "C", "C", "C", "C", "C", "C", "C", "C", "C", "C", "C", "C", "C", "C", "C", "C", "C", "C", "C", "C", "C", "C", "C", "C", "C", "C", "C", "C", "C", "C", "C", "C", "C", "C", "C", "C", "C", "C", "C", "C", "C", "C", "C", "C", "C", "C", "C", "C", "C", "C", "C", "C", "C", "C", "C", "C", "C", "C", "C", "C", "C", "C", "C", "C", "C", "C", "C", "C", "C", "C", "C", "C", "C", "C", "C", "C", "C", "C", "H", "H", "H", "H", "H", "H", "H", "H", "Zn", "Zn", "Zn", "Zn", "Zn", "Zn", "Zn", "Zn", "Zn", "Zn", "Zn", "Zn", "Y", "Zn", "Zn", "Zn", "Zn", "Zn", "Zn", "Zn", "Zn", "Zn", "Zn", "Zn", "Zn", "Y", "Zn", "Zn", "Zn", "Zn", "Zn", "Zn", "Zn", "Zn"], "cartesian_positions_angstrom": [[0.653, 7.647, -17.233], [0.651, 4.57, -17.169], [0.651, 2.002, -17.168], [3.17, 5.757, -17.12], [3.17, 0.816, -17.119], [3.169, 7.647, -15.092], [4.439, 5.476, -14.872], [1.898, 5.476, -14.874], [1.898, 1.096, -14.872], [4.439, 1.096, -14.87], [0.65, 3.286, -14.806], [3.168, 3.286, -14.632], [0.651, 7.647, -14.257], [-0.003, 0.006, -11.61], [2.515, 8.725, -11.613], [1.266, 6.539, -11.613], [1.264, 2.182, -11.619], [5.034, 4.371, -11.616], [2.52, 4.36, -11.612], [3.769, 2.181, -11.617], [3.776, 6.538, -11.61], [2.517, 0.001, -10.51], [5.032, 0.001, -10.504], [1.26, 6.544, -10.507], [1.26, 2.182, -10.516], [3.77, 2.183, -10.514], [5.029, 4.363, -10.514], [2.519, 4.361, -10.51], [3.774, 6.542, -10.508], [3.773, 0.732, -10.024], [2.52, 7.271, -10.024], [1.26, 0.729, -10.022], [5.033, 7.266, -10.022], [3.773, 5.091, -10.023], [1.259, 5.084, -10.023], [2.516, 2.91, -10.024], [5.032, 2.906, -10.027], [3.774, 0.729, -8.478], [1.258, 0.727, -8.476], [2.515, 7.27, -8.478], [5.036, 7.27, -8.475], [3.774, 5.09, -8.477], [1.258, 5.089, -8.475], [5.035, 2.909, -8.481], [2.515, 2.909, -8.479], [1.257, 7.997, -7.963], [5.035, 1.455, -7.965], [2.515, 1.456, -7.967], [2.516, 5.816, -7.962], [3.775, 7.996, -7.961], [1.258, 3.635, -7.967], [3.774, 3.635, -7.965], [5.034, 5.816, -7.964], [1.257, 7.998, -6.42], [5.035, 1.455, -6.423], [2.518, 1.455, -6.422], [1.256, 3.635, -6.424], [3.776, 7.996, -6.417], [2.518, 5.817, -6.42], [5.034, 5.814, -6.419], [3.776, 3.633, -6.422], [5.033, 0.003, -5.905], [1.258, 2.18, -5.908], [3.776, 6.543, -5.908], [2.517, 4.362, -5.91], [-0.003, 4.361, -5.908], [1.258, 6.542, -5.906], [3.778, 2.18, -5.909], [2.518, 0.001, -5.906], [5.038, 0.0, -4.364], [1.259, 2.183, -4.369], [0.002, 4.361, -4.37], [3.778, 6.539, -4.366], [1.259, 6.542, -4.367], [2.517, -0.0, -4.365], [3.777, 2.181, -4.369], [2.518, 4.361, -4.368], [3.777, 5.083, -3.853], [1.26, 5.088, -3.855], [0.002, 7.268, -3.852], [3.777, 0.727, -3.852], [2.517, 7.267, -3.851], [1.26, 0.731, -3.853], [0.001, 2.908, -3.851], [2.518, 2.908, -3.854], [3.777, 5.088, -2.313], [1.259, 5.088, -2.313], [0.0, 7.268, -2.313], [3.777, 0.727, -2.313], [2.518, 7.268, -2.313], [1.259, 0.727, -2.313], [0.0, 2.907, -2.313], [2.518, 2.907, -2.313], [0.0, 5.814, -1.799], [2.518, 5.814, -1.799], [1.259, 7.995, -1.799], [0.0, 1.454, -1.799], [3.777, 7.995, -1.799], [2.518, 1.454, -1.799], [1.259, 3.634, -1.799], [3.777, 3.634, -1.799], [0.0, 5.814, -0.257], [2.518, 5.814, -0.257], [1.259, 7.995, -0.257], [0.0, 1.454, -0.257], [3.777, 7.995, -0.257], [2.518, 1.454, -0.257], [1.259, 3.634, -0.257], [3.777, 3.634, -0.257], [1.259, 6.541, 0.257], [3.777, 6.541, 0.257], [2.518, 8.722, 0.257], [1.259, 2.18, 0.257], [0.0, 0.0, 0.257], [3.777, 2.18, 0.257], [2.518, 4.361, 0.257], [0.0, 4.361, 0.257], [1.259, 6.541, 1.799], [3.777, 6.541, 1.799], [2.518, 8.722, 1.799], [1.259, 2.18, 1.799], [0.0, 0.0, 1.799], [3.777, 2.18, 1.799], [2.518, 4.361, 1.799], [0.0, 4.361, 1.799], [2.518, 7.268, 2.313], [0.0, 7.268, 2.313], [3.777, 0.727, 2.313], [2.518, 2.907, 2.313], [1.259, 0.727, 2.313], [0.0, 2.907, 2.313], [3.777, 5.088, 2.313], [1.259, 5.088, 2.313], [2.518, 7.269, 3.852], [-0.002, 7.268, 3.855], [3.776, 0.725, 3.857], [2.518, 2.907, 3.855], [1.261, 0.731, 3.853], [-0.0, 2.908, 3.853], [3.777, 5.086, 3.852], [1.257, 5.088, 3.852], [3.776, 3.634, 4.368], [3.776, 7.994, 4.368], [1.258, 7.997, 4.368], [1.259, 3.636, 4.367], [5.036, 1.453, 4.368], [-0.001, 5.814, 4.366], [2.52, 1.455, 4.369], [2.517, 5.814, 4.37], [3.777, 3.635, 5.907], [3.774, 7.993, 5.908], [1.261, 7.995, 5.909], [1.26, 3.636, 5.908], [5.037, 5.814, 5.906], [2.516, 1.452, 5.909], [0.002, 1.452, 5.906], [2.518, 5.814, 5.909], [1.26, 6.542, 6.421], [0.0, 4.36, 6.422], [2.519, 4.362, 6.422], [2.517, 0.0, 6.42], [0.001, -0.002, 6.42], [3.776, 6.538, 6.422], [1.258, 2.182, 6.419], [3.777, 2.179, 6.419], [1.259, 6.542, 7.965], [0.002, 4.358, 7.964], [2.517, 8.723, 7.962], [2.516, 4.361, 7.964], [3.777, 6.537, 7.964], [0.001, -0.002, 7.964], [1.261, 2.182, 7.963], [3.777, 2.177, 7.964], [1.259, 5.088, 8.477], [-0.002, 7.266, 8.474], [5.034, 2.905, 8.478], [2.521, 7.269, 8.478], [2.522, 2.908, 8.476], [3.778, 0.724, 8.474], [3.778, 5.084, 8.479], [1.258, 0.727, 8.478], [1.26, 5.084, 10.023], [0.0, 7.269, 10.022], [2.518, 2.905, 10.024], [2.516, 7.265, 10.024], [0.001, 2.91, 10.026], [3.774, 0.726, 10.023], [3.775, 5.084, 10.026], [1.263, 0.727, 10.025], [5.035, 1.452, 10.502], [2.516, 5.813, 10.508], [3.774, 3.631, 10.513], [5.036, 5.813, 10.51], [1.262, 3.633, 10.513], [1.261, 7.995, 10.508], [3.773, 7.994, 10.507], [2.519, 1.453, 10.514], [5.038, 5.816, 11.612], [1.272, 3.632, 11.616], [3.768, 3.632, 11.616], [1.261, 7.99, 11.61], [2.517, 5.814, 11.611], [3.777, 7.994, 11.609], [-0.006, 1.449, 11.618], [2.524, 1.457, 11.616], [4.999, 1.533, 14.058], [2.481, 5.895, 14.481], [4.998, 5.895, 14.638], [3.752, 3.703, 14.702], [1.209, 3.703, 14.703], [3.752, 8.086, 14.705], [1.209, 8.086, 14.705], [2.481, 1.534, 14.913], [2.481, 3.424, 16.948], [2.481, 8.369, 16.948], [4.998, 4.612, 16.997], [4.999, 7.181, 16.998], [4.998, 1.536, 17.05], [2.48, 5.896, 18.082], [2.481, 1.536, 18.919], [3.73, 8.066, 19.17], [1.232, 8.065, 19.17], [3.73, 3.728, 19.17], [1.231, 3.728, 19.169], [4.998, 5.896, 19.471], [4.999, 1.536, 20.111], [2.48, 2.826, 21.388], [2.481, 0.247, 21.388], [4.998, 4.002, 21.388], [4.998, 7.792, 21.388], [2.48, 5.897, 21.389], [4.998, 1.536, 22.664], [4.998, 5.897, 23.309], [1.231, 3.728, 23.607], [3.729, 3.728, 23.607], [1.231, 8.066, 23.607], [3.729, 8.066, 23.607], [2.48, 1.536, 23.855], [2.481, 5.897, 24.695]]}}], "notes_on_the_results": {"notes": ["at hole barriers under 0.59 eV the Fermi level is inside r²SCAN's own valence band, whose holes may hold the barrier up", "the search could add or remove atoms at the chemical potentials given, as if from a reservoir, and the interface energy includes what that gained; had the two crystals been their only source, with pure elements left over, the same cells would give 0.14 J/m², or less if those elements reacted in turn"]}, "run_times": ["structure search with the learned potential PET-MAD, 2 runs (239 atoms): 1,314 to 2,171 s each on 16 vCPUs (AMD EPYC).", "r²SCAN relaxation in our DFT code, 2 runs (239 atoms): 358 to 703 s each on 16 vCPUs (Intel Xeon).", "r²SCAN single point in our DFT code, 2 runs (239 atoms): 1,114 to 1,381 s each on 16 vCPUs (Intel Xeon)."]}